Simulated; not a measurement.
{"formula": "Cd4Te3Se", "space_group": "P-43m", "property": "point defect", "of": {"defect": "Se on Cd's site"}, "method": {"name": "HSE06 supercell at one k-point, with the atoms held where r²SCAN+rVV10 left them after a search in PBEsol, and corrected for its size", "program": "VASP 6.6.1, with our DFT code for the band gap and the permittivities, and pydefect 0.10.1 for the correction", "known_error": "This sort of defect wasn't checked systematically, but donors' levels deeper than 0.1 eV were 0.3 eV from measured ones on average, and anion vacancies' 0.5 eV."}, "notes": ["Charges from +4 to −2 were calculated, in a supercell of 48 atoms whose images lie 11.1 Å apart. There, at one mean-value k-point, away from Γ, VASP relaxed 28 defect structures with PBEsol, and then, with r²SCAN+rVV10, the best at each charge that the defect held. A relaxation stops, often at its first step in the second functional, once it is predicted to gain under 4 meV more in the first or 8 meV in the second, and that gain is counted. One that runs out of steps may have up to 50 meV left. The size correction (after Kumagai and Oba) uses a static permittivity of 10.5.", "The remaining notes are on the crystal's structure and ground state.", "Without spin–orbit coupling, a narrow gap in r²SCAN+rVV10 of a compound of Sb, Te, Hg or Tl can be too wide as well as too narrow.", "With spin–orbit coupling a gap in r²SCAN+rVV10 is usually too narrow, so it needn't be nearer the real one than the gap without."], "caution": "Some of these results are doubtful; see the notes after them.", "values": {"host_band_gap_eV": 1.44, "stable_charges": [1, 0], "transition_levels": [{"charges": "+1/0", "above_valence_band_eV": 0.2, "below_conduction_band_eV": 1.24}]}, "structure": {"cell": {"a": 6.414}, "sites": [["Cd", "4e", 0.2409, 0.2409, 0.2409], ["Te", "3c", 0, 0.5, 0.5], ["Se", "1a", 0, 0, 0]], "relaxed_in": "r²SCAN+rVV10", "starting_structure": "an ordered model of a disordered alloy, made by putting other elements into a structure from the Materials Project or the Crystallography Open Database and relaxing it with the learned potential PET-OMat"}, "ground_state": {"method": "r²SCAN+rVV10", "program": "our DFT code", "energy_above_hull_meV_per_atom": 11, "magnetic_order": "none"}, "notes_on_the_results": {"notes": ["VASP then ran HSE06 on five of the defect's structures and on the perfect cell, with the atoms held. Those are the states that were stable in r²SCAN or might become so, and the hybrid hasn't tested any other charge. The valence-band top is the perfect cell's highest level, moved by r²SCAN's step from its k-point to the true top, and the gap of 1.4 eV is HSE06's by our DFT code. These values leave out spin–orbit coupling, which narrows the ground state's gap by 0.23 eV.", "As the Fermi level rises through the gap, the defect's charge goes from +1 to 0. (+1/0) lies 0.20 eV above the valence-band top and 1.24 eV below the conduction-band bottom. No negative state was found to be stable in the gap (though the crossing (0/−2) lies only 0.04 eV inside the conduction band).", "Counting from the valence-band top, the study from r²SCAN+rVV10's energies, in the same gap, has (+1/0) at 0.19 eV; (0/−2) at 1.35 eV.", "At a charge of +1, with one unpaired electron and 84% of the atoms' spin on two Se and three Te, it has 3 Te at 2.74 Å and 1 Se at 3.32 Å, where Cd had 1 Se at 2.68 Å and 3 Te at 2.81 Å, and lies 0.6 Å off the site. At a charge of 0, it has 3 Te at 2.73 to 2.77 Å, where Cd had 1 Se at 2.68 Å and 3 Te at 2.81 Å, and lies 1.0 Å off the site.", "Places off the site weren't searched at a charge of +4, and so small an ion may lie lower at one. Only the nearest neighbours are listed, so longer bonds may be left out.", "Another form of this crystal is 3 meV per atom lower, so this one may be unstable to a distortion that this supercell can't hold."]}, "run_times": {"this_property": ["Our DFT code, r²SCAN single point, 2 runs (8 atoms): 7 s (32 k-points) and 11 s (128 k-points) on 4 vCPUs (AMD EPYC).", "Our DFT code, r²SCAN single point with band energies, 3 runs (8 atoms): from 4 s (32 k-points, bands at 2 k-points) to 10 s (5×5×5 k-mesh, bands at 4 k-points) on 4 vCPUs (AMD EPYC), summing to 21 s.", "Our DFT code, HSE06 single point (8 atoms, 54 k-points): 25 s on 16 vCPUs (AMD EPYC).", "Our DFT code, r²SCAN DFPT Γ-point phonons, permittivity and Born charges with their ground state (8 atoms, 5×5×5 k-mesh, 7×7×7 k-mesh for the density and further k-points of its own for the field's response): 68 s on 16 vCPUs (AMD EPYC).", "pydefect, finite-size charge corrections, 29 runs: 2 to 3 s each on 4 vCPUs, summing to 61 s.", "Its runs, timed or not, include those on the perfect crystal, and the semilocal search for the defect's structures."]}}